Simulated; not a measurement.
{"formula": "NiPd2Cu", "space_group": "P4/mmm", "property": "orbital make-up of the electronic states", "method": {"name": "r²SCAN, with Löwdin's projections of the states", "program": "our DFT code", "known_error": "In our tests on 61 crystals, our DFT code and VASP agreed within 0.05 eV on a centre and 1 point on a share nine times in ten, but another choice of orbitals often changes a share by 10 to 60% of itself, and typically moves a centre by 0.1 eV, or by 0.3 for an early metal's d and 0.7 for a metal's p."}, "notes": ["Our DFT code projects the states on free atoms' orbitals, made orthogonal by Löwdin's method, and our own script averages over energy, so counts and shares are approximate.", "A shell's centre is the mean energy of the middle 80% of its filled states, over all its element's atoms, and its marks are the means around their 10% and 90% points. Its count includes its share of the bonds, so a formally empty shell has one too.", "Energies are from the Fermi level, and states are counted down to −12 eV. A shell may have gaps between its marks, so its centre is a mean and needn't be a level. Weight in a distant band can pull a mark far out, and the centre too.", "Densities of states are of both spins, and are converged to about 5%, except beside narrow peaks and in dips. Those at the Fermi level are averaged over about 0.1 eV, so beside a steep edge they take in its tail.", "The rest of the states lies in shells that aren't named, such as most elements' outer s, or in no orbital, as between the atoms. Most metals' empty p shells aren't projected on, so their neighbours' counts and shares take in part of that weight.", "The remaining notes are on the crystal's structure and ground state.", "r²SCAN can give a metal moments that are too large, or that the real one lacks, and can choose the wrong order."], "caution": "The crystal's structure or ground state is in some doubt; see the notes after the results.", "values": {"filled_shells": {"Ni 3d": {"electrons_per_atom": 8.7, "centre_eV": -2.07, "lower_mark_eV": -4.2, "upper_mark_eV": -0.6}, "Pd 4d": {"electrons_per_atom": 9.4, "centre_eV": -2.99, "lower_mark_eV": -5.0, "upper_mark_eV": -0.9}, "Cu 3d": {"electrons_per_atom": 9.8, "centre_eV": -2.27, "lower_mark_eV": -4.0, "upper_mark_eV": -1.0}}, "states_at_the_fermi_level_per_eV_per_atom": 0.79, "mean_states_per_eV_per_atom_in_ranges_from_the_fermi_level": {"−1.5 to 0 eV": 1.74, "−0.3 to 0 eV": 0.77, "0 to 0.3 eV": 0.78, "0 to 1.5 eV": 0.44}, "shares_at_the_fermi_level_percent": {"Ni 3d": 46, "Pd 4d": 33, "Cu 3d": 7, "the rest": 14}, "states_at_the_fermi_level_per_eV_per_atom_of_its_element": {"Ni 3d": 1.47, "Pd 4d": 0.52, "Cu 3d": 0.21}}, "structure": {"cell": {"a": 2.75, "c": 6.934}, "sites": [["Ni", "1a", 0, 0, 0], ["Pd", "2h", 0.5, 0.5, 0.246], ["Cu", "1b", 0, 0, 0.5]], "relaxed_in": "r²SCAN", "starting_structure": "a calculated one from the Alexandria database"}, "ground_state": {"method": "r²SCAN", "program": "our DFT code", "energy_above_hull_meV_per_atom": 31, "magnetic_order": "ferromagnetic", "kind_of_order_is_decided_in_this_method": false}, "notes_on_the_results": {"notes": ["Within 1.5 eV of the Fermi level the density of states, per eV and atom and averaged over about 0.1 eV, is highest (2.75) at −1.30 eV. Within 1.5 eV of the Fermi level it is lowest (0.22) at the upper end of that range.", "The remaining notes are on the crystal's structure and ground state.", "The crystal's relaxation moved far from the starting structure.", "The magnetic order is undecided, since the lowest states are too close to rank with confidence."]}, "run_times": {"this_property": ["Our DFT code, r²SCAN single point with density of states (4 atoms, 845 k-points, 5,760-point k-mesh for the density of states, spin-polarised): 52 s on 4 vCPUs (AMD EPYC)."]}}